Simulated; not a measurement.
{"formula": "C14H22Cd2N6O12", "space_group": "P-1", "property": "electric field gradients and quadrupole couplings", "method": {"name": "r²SCAN+rVV10", "program": "dft", "known_error": "In our tests on 74 crystals, 83 quadrupole couplings of various elements lay typically 10% from the measured ones, and within 25% four times in five, though small ones can be far off."}, "notes": ["The gradients are for atoms at rest. Vzz is the tensor's principal value of largest size. A coupling is the size of eQVzz/h, for the isotope's tabulated quadrupole moment Q (Stone, IAEA, INDC(NDS)-0833, 2021). A site's number counts its element's sites in the structure's order.", "Our tests had no ²H, and no ¹⁴N in a molecule. Where water or a CH₃, NH₃ or NH₄ group turns, a measured coupling is an average, and can be far smaller.", "The remaining notes are on the crystal's structure and ground state.", "The gap in r²SCAN+rVV10 is typically 20 to 30% too narrow, by our tests."], "caution": "Some of these results are doubtful; see the notes after them.", "structure": {"cell": {"a": 7.528, "b": 7.725, "c": 9.6, "alpha": 82.01, "beta": 83.66, "gamma": 70.46}, "sites": [["Cd", "2i", 0.2162, 0.365, 0.1067], ["C", "2i", -0.0067, 0.7662, 0.4578], ["C", "2i", 0.0818, 0.9493, 0.0451], ["C", "2i", 0.1079, 0.6949, 0.6669], ["C", "2i", 0.1239, 0.7436, 0.0661], ["C", "2i", 0.1408, 0.2655, 0.4437], ["C", "2i", 0.3311, 0.7552, 0.4676], ["C", "2i", 0.4729, 0.5693, 0.4351], ["O", "2i", 0.013, 0.6713, 0.0265], ["O", "2i", 0.2705, 0.6437, 0.1273], ["O", "2i", 0.3291, 0.0734, 0.7533], ["O", "2i", 0.3694, 0.3584, 0.8921], ["O", "2i", 0.3995, 0.0353, 0.1541], ["O", "2i", 0.4686, 0.7757, 0.7907], ["N", "2i", 0.0674, 0.3106, 0.3135], ["N", "2i", 0.1496, 0.741, 0.5296], ["N", "2i", 0.4647, 0.9389, 0.796], ["H", "2i", 0.0092, 0.1954, 0.6542], ["H", "2i", 0.0547, 0.9979, 0.1498], ["H", "2i", 0.2062, 0.6669, 0.7474], ["H", "2i", 0.2105, 0.9772, 0.0015], ["H", "2i", 0.2833, 0.258, 0.4576], ["H", "2i", 0.3033, 0.85, 0.371], ["H", "2i", 0.3842, 0.8175, 0.5422], ["H", "2i", 0.3567, 0.2614, 0.8424], ["H", "2i", 0.4169, 0.5127, 0.3582], ["H", "2i", 0.4021, 0.402, 0.6178], ["H", "2i", 0.5057, 0.341, 0.8872]], "relaxed_in": "r²SCAN+rVV10", "starting_structure": "a measured one from the Crystallography Open Database"}, "values": {"sites": {"Cd": {"Vzz_1e21_V_per_m2": -11.6, "asymmetry": 0.49}, "C1": {"Vzz_1e21_V_per_m2": -2.37, "asymmetry": 0.51}, "C2": {"Vzz_1e21_V_per_m2": 0.73, "asymmetry": 0.77}, "C3": {"Vzz_1e21_V_per_m2": -2.09, "asymmetry": 0.12}, "C4": {"Vzz_1e21_V_per_m2": 4.18, "asymmetry": 0.45}, "C5": {"Vzz_1e21_V_per_m2": -1.87, "asymmetry": 0.13}, "C6": {"Vzz_1e21_V_per_m2": 3.7, "asymmetry": 0.22}, "C7": {"Vzz_1e21_V_per_m2": 0.82, "asymmetry": 0.68}, "O1": {"Vzz_1e21_V_per_m2": -11.5, "asymmetry": 0.75, "isotope": "17O", "quadrupole_coupling_size_MHz": 7.13, "highest_NQR_line_MHz": 1.97}, "O2": {"Vzz_1e21_V_per_m2": -10.4, "asymmetry": 0.87, "isotope": "17O", "quadrupole_coupling_size_MHz": 6.43, "highest_NQR_line_MHz": 1.74}, "O3": {"Vzz_1e21_V_per_m2": 21.3, "asymmetry": 0.86, "isotope": "17O", "quadrupole_coupling_size_MHz": 13.2, "highest_NQR_line_MHz": 3.57}, "O4": {"Vzz_1e21_V_per_m2": -12.7, "asymmetry": 0.78, "isotope": "17O", "quadrupole_coupling_size_MHz": 7.84, "highest_NQR_line_MHz": 2.15}, "O5": {"Vzz_1e21_V_per_m2": 21.3, "asymmetry": 0.73, "isotope": "17O", "quadrupole_coupling_size_MHz": 13.2, "highest_NQR_line_MHz": 3.65}, "O6": {"Vzz_1e21_V_per_m2": 21.5, "asymmetry": 0.74, "isotope": "17O", "quadrupole_coupling_size_MHz": 13.3, "highest_NQR_line_MHz": 3.67}, "N1": {"Vzz_1e21_V_per_m2": -4.77, "asymmetry": 0.54, "Vzz_axis": "at 52° to its shortest bond (to C)", "isotope": "14N", "quadrupole_coupling_size_MHz": 2.36, "highest_NQR_line_MHz": 2.09}, "N2": {"Vzz_1e21_V_per_m2": -4.41, "asymmetry": 0.09, "Vzz_axis": "at 89° to its shortest bond (to C)", "isotope": "14N", "quadrupole_coupling_size_MHz": 2.18, "highest_NQR_line_MHz": 1.68}, "N3": {"Vzz_1e21_V_per_m2": -0.23, "asymmetry": 0.61, "Vzz_axis": "at 86° to its shortest bond (to O)", "isotope": "14N", "quadrupole_coupling_size_MHz": 0.112, "highest_NQR_line_MHz": 0.101}, "H1": {"Vzz_1e21_V_per_m2": 3.02, "asymmetry": 0.09, "isotope": "2H", "quadrupole_coupling_size_MHz": 0.209, "highest_NQR_line_MHz": 0.161}, "H2": {"Vzz_1e21_V_per_m2": 2.72, "asymmetry": 0.05, "isotope": "2H", "quadrupole_coupling_size_MHz": 0.188, "highest_NQR_line_MHz": 0.143}, "H3": {"Vzz_1e21_V_per_m2": 2.81, "asymmetry": 0.11, "isotope": "2H", "quadrupole_coupling_size_MHz": 0.194, "highest_NQR_line_MHz": 0.151}, "H4": {"Vzz_1e21_V_per_m2": 2.81, "asymmetry": 0.03, "isotope": "2H", "quadrupole_coupling_size_MHz": 0.195, "highest_NQR_line_MHz": 0.147}, "H5": {"Vzz_1e21_V_per_m2": 3.02, "asymmetry": 0.08, "isotope": "2H", "quadrupole_coupling_size_MHz": 0.209, "highest_NQR_line_MHz": 0.161}, "H6": {"Vzz_1e21_V_per_m2": 2.66, "asymmetry": 0.08, "isotope": "2H", "quadrupole_coupling_size_MHz": 0.184, "highest_NQR_line_MHz": 0.142}, "H7": {"Vzz_1e21_V_per_m2": 2.68, "asymmetry": 0.08, "isotope": "2H", "quadrupole_coupling_size_MHz": 0.185, "highest_NQR_line_MHz": 0.142}, "H8": {"Vzz_1e21_V_per_m2": 3.58, "asymmetry": 0.1, "isotope": "2H", "quadrupole_coupling_size_MHz": 0.248, "highest_NQR_line_MHz": 0.192}, "H9": {"Vzz_1e21_V_per_m2": 2.69, "asymmetry": 0.03, "isotope": "2H", "quadrupole_coupling_size_MHz": 0.186, "highest_NQR_line_MHz": 0.141}, "H10": {"Vzz_1e21_V_per_m2": 2.72, "asymmetry": 0.03, "isotope": "2H", "quadrupole_coupling_size_MHz": 0.188, "highest_NQR_line_MHz": 0.143}, "H11": {"Vzz_1e21_V_per_m2": 3.19, "asymmetry": 0.12, "isotope": "2H", "quadrupole_coupling_size_MHz": 0.22, "highest_NQR_line_MHz": 0.172}}}, "ground_state": {"method": "r²SCAN+rVV10", "program": "dft", "energy_above_hull_meV_per_atom": 285, "magnetic_order": "none"}, "notes_on_the_results": {"notes": ["By Löwdin's projections, N1's p orbital along the axis of Vzz holds 1.55 electrons, and the two across it 1.24 each on average; N2's p orbital along the axis of Vzz holds 1.45 electrons, and the two across it 1.20 each on average; N3's p orbital along the axis of Vzz holds 1.16 electrons, and the two across it 0.98 each on average. These counts move charge from anions to cations, so they compare only between sites with like neighbours, and to about 0.03 electron. In our tests such counts followed large changes of a gradient, but not always those of about 10%.", "Where the asymmetry is near 1, Vzz's sign and axis say little.", "The remaining notes are on the crystal's structure and ground state.", "Its volume ends 6% smaller than in the measured structure from which it began. The calculation leaves out thermal and zero-point expansion."]}, "run_times": {"this_property": ["r²SCAN+rVV10 single point with electric field gradients (56 atoms, 80 k-points): 28 s on 16 vCPUs (AMD EPYC).", "r²SCAN+rVV10 single point (56 atoms, 80 k-points): 40 s on 16 vCPUs (AMD EPYC).", "Together these used 18 vCPU-minutes."]}}